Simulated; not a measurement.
{"formula": "Li2MgHg4Cd", "space_group": "R-3m", "property": "plasma frequency and Fermi velocity", "method": {"name": "r²SCAN", "program": "The DFT code and BoltzTraP2 26.3.1", "known_error": "In our tests on 28 metals, its plasma frequencies missed the measured ones by 13% in the median and were mostly too high, most of all in the magnets Fe and FeSn, at 1.7 and 2.6 times the measured."}, "notes": ["BoltzTraP2 interpolated the bands from 6944 irreducible k-points. The sums over the Fermi surface are at 300 K, without spin–orbit coupling. The plasma frequency is Drude's, unscreened. All electrons are taken to have one mean free path λ, which isn't calculated. Correlations that make electrons heavier are left out."], "values": {"plasma_frequency_eV": 7.41, "rms_fermi_velocity_1e5_m_per_s": 12.2, "resistivity_times_mean_free_path_1e-16_ohm_m2": 11.3, "lowest_plasma_frequency_eV": 7.27, "highest_plasma_frequency_eV": 7.47, "resistivity_times_mean_free_path_along_best_axis_1e-16_ohm_m2": 11.1, "resistivity_times_mean_free_path_along_worst_axis_1e-16_ohm_m2": 11.8}, "structure": {"cell": {"a": 4.826, "c": 23.71}, "sites": [["Li", "6c", 0, 0, 0.2483], ["Mg", "3a", 0, 0, 0], ["Hg", "6c", 0, 0, 0.1216], ["Hg", "6c", 0, 0, 0.3723], ["Cd", "3b", 0, 0, 0.5]], "relaxed_in": "r²SCAN", "starting_structure": "a calculated one from the Alexandria database"}, "ground_state": {"method": "r²SCAN", "program": "dft", "energy_above_hull_meV_per_atom": 3, "magnetic_order": "none"}, "notes_on_the_results": {"notes": ["The plasma frequency is 7.47 eV in the ab plane and 7.27 along c, with a root mean square of 7.41. On their own k-mesh, these sums have 0.28 states per eV and atom at the Fermi level.", "The resistivity times λ is 11.1 × 10⁻¹⁶ Ω m² in the ab plane and 11.8 along c, with a harmonic mean of 11.3."]}, "run_times": {"this_property": ["r²SCAN single point with band energies, 2 runs (8 atoms, 256 k-points): 14 s (bands at 58 k-points) and 26 s (bands at 144 k-points) on 4 vCPUs (Intel Xeon).", "r²SCAN single point with band energies, 15 runs (8 atoms, 256 k-points): from 8 s (bands at 396 k-points) to 47 s (bands at 1,157 k-points) on 16 vCPUs (Intel Xeon), summing to 4.7 min.", "BoltzTraP2, band interpolation and Boltzmann transport, 5 runs (8 atoms, 6 bands): from 11 s (58 irreducible k-points) to 42 s (2,480 irreducible k-points) on 4 vCPUs (AMD EPYC), summing to 98 s.", "BoltzTraP2, band interpolation and Boltzmann transport (8 atoms, 6 bands, 6,944 irreducible k-points): 3.7 min on 32 vCPUs (AMD EPYC).", "Together these used 3.4 vCPU-hours."]}}